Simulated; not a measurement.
{"formula": "Ba3FeUS6", "space_group": "R-3c", "property": "a calculation that gave no result", "of": {"calculation": "harmonic phonons", "settings": {"functional": "r2SCAN", "listed": true}}, "method": {"name": "harmonic phonons, for the crystal as relaxed in r²SCAN+rVV10", "program": "dft"}, "notes": ["The remaining notes are on the crystal's structure and ground state.", "A partly filled 5f shell has several states in r²SCAN, and a calculation can end in one that is up to 0.1 eV per atom above the lowest, with another gap and another ranking of the magnetic orders.", "The ground state's moments on uranium are the spins alone, without the orbital moments that spin–orbit coupling brings. The real moments on uranium, and their order, may be quite different, or they may vanish.", "r²SCAN puts the filled 5f levels of uranium too high and the empty ones too low, so the real gap may be much wider than r²SCAN's.", "r²SCAN+rVV10 can choose the wrong magnetic order, or give one to a crystal that really has none."], "caution": "The crystal's structure or ground state is in some doubt; see the notes after the results.", "structure": {"cell": {"a": 12.07, "c": 13.343}, "sites": [["Ba", "18e", 0.3788, 0, 0.25], ["Fe", "6b", 0, 0, 0], ["U", "6a", 0, 0, 0.25], ["S", "36f", 0.026, 0.1794, 0.3852]], "relaxed_in": "r²SCAN+rVV10", "starting_structure": "a calculated one from the Materials Project"}, "ground_state": {"method": "r²SCAN+rVV10", "program": "dft", "energy_above_hull_meV_per_atom": 0, "magnetic_order": "antiferromagnetic", "kind_of_order_is_decided_in_this_method": false}, "notes_on_the_results": {"notes": ["It was stopped before it finished.", "The remaining notes are on the crystal's structure and ground state.", "The magnetic order is undecided, since the lowest states are too close to rank with confidence.", "The gap depends on the order: in r²SCAN+rVV10 and on the same k-points, another state, with a net moment of 2.0 μB per formula unit, has a gap that is 0.09 eV narrower.", "In its magnetic order, a distortion shifts atoms by up to 0.03 Å, which is averaged out in the structure that is given.", "The ground state's band edges weren't searched for again with spin–orbit coupling, so its gap with that may be too wide."]}, "run_times": {"this_calculation": ["r²SCAN+rVV10 single point, with its SCF unconverged, 26 runs (44 atoms, 64 k-points, spin-polarised): 64 min to 1.7 h each on 16 vCPUs (AMD EPYC), summing to 34 h.", "r²SCAN+rVV10 single point, with its SCF unconverged, 61 runs (88 atoms, 32 k-points, spin-polarised): 60 min to 3.1 h each on 32 vCPUs, summing to 116 h.", "r²SCAN+rVV10 single point, 17 runs (44 atoms, 64 k-points, spin-polarised): 13 min to 1.9 h each on 16 vCPUs (AMD EPYC), summing to 18 h.", "r²SCAN+rVV10 single point, 43 runs (spin-polarised): from 11 min (44 atoms, 64 k-points) to 2.8 h (88 atoms, 32 k-points) on 32 vCPUs, summing to 64 h.", "PBEsol+U single point (44 atoms, 12 k-points, spin-polarised): 10 min on 16 vCPUs (Intel Xeon).", "PBEsol+U search for the lowest filling of the orbitals, with its SCF unconverged (44 atoms, 4 k-points, spin-polarised, light settings): 6.5 min on 4 vCPUs (AMD EPYC).", "Together these used 6583 vCPU-hours."]}}